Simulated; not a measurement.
{"formula": "PrIrGe2", "space_group": "Immm", "property": "optical response and colour of a metal", "method": {"name": "r²SCAN", "program": "our DFT code", "known_error": "In our tests on 21 metals, its reflectance near 633 nm missed the measured one by 4 percentage points in the median, but by 19 to 28 in copper, TiN and AuAl₂, and in an earlier test by 38 in VN."}, "notes": ["The spectrum is that of independent particles, without local fields or spin–orbit coupling. The free electrons' damping isn't calculated, but taken as 0.1 eV. The transitions between bands are smeared by 0.1 eV, and their lifetimes, which would smooth peaks and dips, are left out.", "A reflectance is a flat surface's at normal incidence, and the colour is that of its mirror reflection in daylight. They and ε are means over polarisations. The film is free-standing and has that mean ε, and the sunlight is AM1.5G. The sphere is far smaller than the wavelength, and a value for a range is a mean over photon energy.", "The 4f electrons of Pr are held in the core, so every transition from or to them is missing.", "The lowest plasmon is taken as the first energy at which ε₁ rises through zero with an ε₂ under 2, or under 5 if that zero is sharp. The strongest peak of energy loss can lie far higher. Over 8 eV ε₁ often grazes zero, so the plasmon can be many eV wide, and another zero could have counted. Its energy hasn't been tested against measurement.", "The remaining notes are on the crystal's structure and ground state.", "Pr is calculated as trivalent, with its 4f electrons held in the core, so their moment and levels are left out. Its PAW file is pslibrary's, regenerated with an added f projector that was set by agreement with VASP.", "The ground state's values with spin–orbit coupling are our DFT code's without it, plus the changes that VASP finds in r²SCAN, since our DFT code can't add it with our PAW files that hold 4f electrons in the core."], "structure": {"cell": {"a": 4.401, "b": 8.98, "c": 16.279}, "sites": [["Pr", "4g", 0, 0.2416, 0], ["Pr", "4i", 0, 0, 0.2069], ["Ir", "8l", 0, 0.2465, 0.3534], ["Ge", "4i", 0, 0, 0.4216], ["Ge", "4j", 0.5, 0, 0.0773], ["Ge", "8l", 0, 0.3444, 0.1989]], "relaxed_in": "r²SCAN", "starting_structure": "a calculated one from the Materials Project"}, "values": {"unscreened_plasma_energy_of_free_electrons_eV": 3.1, "least_unscreened_plasma_energy_over_polarisations_eV": 2.24, "polarisation_of_plasmon_and_onset": "along a", "lowest_plasmon_eV": 16.48, "interband_onset_eV": null, "reflectance_percent": {"450 nm": 44, "550 nm": 42, "633 nm": 44, "650 nm": 45}, "permittivity_at_633_nm": {"ε1": 6.3, "ε2": 16}, "interband_ε2": {"0.5 eV": 45, "0.75 eV": 28, "1 eV": 28, "1.25 eV": 18, "1.5 eV": 17, "2 eV": 15, "3 eV": 13, "5 eV": 11}, "colour_CIELAB": {"L*": 72, "a*": 1, "b*": -1, "C*": 2}, "sunlight_absorbed_by_an_opaque_piece_percent": 51, "daylight_through_a_10_nm_film_percent": 30, "width_of_hyperbolic_range_eV": 0.0, "absorption_of_a_small_sphere_in_water_um2_per_um3": {"400 to 700 nm": 12, "700 to 1350 nm": 6.8}, "mean_interband_ε2_from_800_to_2500_nm": 25}, "ground_state": {"method": "r²SCAN", "program": "our DFT code", "energy_above_hull_meV_per_atom": 5, "magnetic_order_without_4f_moments": "none"}, "notes_on_the_results": {"notes": ["The free electrons' plasma energy is 3.10 eV (4.3 along a, 2.2 along b and 2.2 along c). The plasmon is given for light polarised along a, where the crystal conducts best. That polarisation's ε₁ first rises through zero at 1.30 eV, but with an ε₂ of 12 that is too damped to count as a plasmon. The lowest zero that is sharp, or has little loss, is the plasmon at 16.48 eV.", "For light polarised along a, the ε₂ of the transitions between bands is already over 1 at 0.3 eV, the lowest energy that is looked at, so no onset is given. A clear window, in which it stays under 1 just above the plasmon, is looked for only where the plasmon lies under 5 eV.", "At 633 nm, by axis, ε is 3.5 + 10i along a, 11 + 14i along b and 4.1 + 22i along c. Depending on the polarisation, it reflects 37% along a, 43% along b and 53% along c, a contrast of 15 points by the unrounded values.", "The absorption of a small sphere of it in water has no strong, clear peak between 0.5 and 5 eV, but rises to 43 μm² per μm³ by 5 eV. The sphere's plasmon needs ε₁ near −3.5 and a small ε₂.", "From 4.47 eV to 5.69 eV, ε₁ is negative for one polarisation and positive for another, and that is the widest of several such stretches. But to count as hyperbolic it has to be larger in size than ε₂ in both, and no such range is 0.05 eV wide. Within that stretch it comes nearest at 4.73 eV, where ε is 2.2 + 13i along a, −2.4 + 15i along b and 0.91 + 9.8i along c.", "The remaining notes are on the crystal's structure and ground state.", "The crystal lies 5 meV per atom above another structure of this formula, one built by analogy with a form of PrCoGe₂, in space group Cmcm."]}, "run_times": {"this_property": ["Our DFT code, r²SCAN single point with independent-particle optics (16 atoms, 225 k-points, 247 bands, k·p interpolation between the k-points): 76 s on 16 vCPUs (AMD EPYC)."]}}